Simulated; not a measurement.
{"formula": "CaV(AsO4)2", "space_group": "C2/m", "property": "relaxed structure and formation energy", "method": {"name": "r²SCAN+U (U = 1 eV on V)", "program": "dft", "known_error": "On oxides and halides with a U in our tests, it missed measured formation enthalpies by 0.03 eV per atom and volumes by 1% on average. Its competing phases and elements may have used one too. Put on one zero, their energies agreed within 0.13 meV per atom in nine of ten, but about one magnetic run in fifty ended in another state."}, "notes": ["A learned potential took the relaxation's first steps, and DFT finished it. No distortion of lower symmetry was looked for, except any that an order of spins or orbitals brings, so the crystal may be unstable against one.", "The hull is built from a list of measured and predicted phases of these elements, in the same method. Most of those were relaxed by a learned potential and then loosely by DFT, which in a few left the potential's cell as it was.", "The energies of the metals with a U, and of O₂, F₂ and Cl₂, each have a shift that is fitted to measured formation enthalpies.", "A label such as O1 counts that element's sites, in the structure's order.", "Through its 6 O, Ca shares edges with 2 V, and corners with 6 As. Through its 6 O, V shares edges with 2 Ca, and corners with 6 As. Through its 4 O, As shares corners with 3 Ca and 3 V.", "The formation energy is relative to fcc Ca, V's fitted energy, black As (not its usual form) and O₂'s fitted energy.", "Our list of phases has no other structure of this formula, so none was compared.", "Its gap is called direct or indirect in the zone of the magnetic cell, which is twice as large as the crystal's primitive cell and folds its bands.", "In our tests on six oxides and oxyhalides of Ti or V with one d electron, the gap in r²SCAN with a U was 0.1 to 0.7 eV too narrow in three, but about 0.8 too wide in the three whose measured gaps are only 0.1 to 0.2 eV.", "r²SCAN+U can choose the wrong magnetic order, or give one to a crystal that really has none.", "A U can give moments to a compound with one d electron that really has none, as it does the metal SrVO₃, and VO₂, whose ions really pair."], "caution": "Some of these results are doubtful; see the notes after them.", "structure": {"cell": {"a": 7.975, "b": 5.482, "c": 7.028, "beta": 92.34}, "sites": [["Ca", "2a", 0, 0, 0], ["V", "2c", 0, 0, 0.5], ["As", "4i", 0.3671, 0, 0.7253], ["O", "4i", 0.2302, 0, 0.5328], ["O", "4i", 0.2872, 0, 0.9373], ["O", "8j", 0.0147, 0.2426, 0.2936]], "relaxed_in": "r²SCAN+U (U = 1 eV on V)", "before_relaxation": {"source": "a calculated one from the Alexandria database", "space_group": "C2/m", "cell": {"a": 8.19, "b": 5.555, "c": 7.145, "beta": 91.43}, "sites": [["Ca", "2a", 0, 0, 0], ["V", "2c", 0, 0, 0.5], ["As", "4i", 0.3618, 0, 0.7238], ["O", "4i", 0.2287, 0, 0.5315], ["O", "4i", 0.2804, 0, 0.9366], ["O", "8j", 0.0188, 0.2419, 0.2932]]}}, "values": {"formation_energy_eV_per_atom": -2.1, "energy_above_hull_meV_per_atom": 42, "band_gap_eV": 1.55, "gap_is_direct": false, "least_direct_gap_eV": 1.7, "density_g_per_cm3": 3.99, "volume_Å3_per_atom": 12.79, "magnetic_order": "antiferromagnetic", "kind_of_order_is_decided_in_this_method": true, "net_moment_μB_per_formula_unit": 0.0, "dimensions_of_bonding": 3, "is_polar": false, "nearest_neighbours_Å": {"As–O": 1.64, "V–O": 1.84, "Ca–O": 2.35}, "neighbours": {"Ca": "6 O (2 at 2.35 and 4 at 2.45 Å) [4 more O at 3.24 Å]", "V": "6 O (2 at 1.84 and 4 at 1.97 Å) [VO₆ octahedron, angles 85 to 95°]", "As": "4 O (1 at 1.64, 1 at 1.70 and 2 at 1.71 Å) [AsO₄ tetrahedron, angles 106 to 117°]", "O1": "1 As at 1.70 Å and 1 V at 1.84 Å (As–O–V 135°)", "O2": "1 As at 1.64 Å and 1 Ca at 2.35 Å", "O3": "1 As at 1.71 Å, 1 V at 1.97 Å (As–O–V 132°) and 1 Ca at 2.45 Å"}, "shortest_distances_of_other_pairs_Å": {"Ca–V": 3.51}, "lowest_mixture_of_other_formulas": [{"formula": "CaAs2O6", "space_group": "P-31m", "share_of_atoms": 0.75, "formation_energy_eV_per_atom": -2.034, "structure_is_from": "the Materials Project"}, {"formula": "VO2", "space_group": "P2_1/c", "share_of_atoms": 0.25, "formation_energy_eV_per_atom": -2.465, "structure_is_from": "our own calculations"}], "energy_above_that_mixture_meV_per_atom": 42}, "notes_on_the_results": {"notes": ["Occupations of the d shells' natural orbitals, out of 1 for each spin, with U = 1 eV on V: V, majority 0.98, 0.34, 0.29, 0.24, 0.20 and minority 0.31, 0.27, 0.19, 0.17, 0.09.", "The electrons with a U may settle in several states, and this is the lowest that a search found in this cell."]}, "run_times": {"relaxation_and_ground_state": ["The learned potential PET-OMat, first guess at the structure, which DFT may not use (12 atoms): 7 s on 4 vCPUs (AMD EPYC).", "r²SCAN+U single point, 11 runs: from 7 s (12 atoms, 48 k-points, light settings) to 15 s (24 atoms, 24 k-points, spin-polarised, light settings) on 4 vCPUs (AMD EPYC), summing to 2.1 min.", "r²SCAN+U single point, 7 runs (spin-polarised): from 8 s (24 atoms, 24 k-points, light settings) to 30 s (24 atoms, 150 k-points) on 16 vCPUs, summing to 92 s.", "r²SCAN+U search for the lowest filling of the orbitals, 2 runs (spin-polarised, light settings): 15 s (12 atoms, 18 k-points) and 16 s (24 atoms, 12 k-points) on 4 vCPUs (AMD EPYC).", "r²SCAN+U relaxation (12 atoms, 60 k-points, spin-polarised, 7 steps): 13 s on 16 vCPUs (AMD EPYC).", "r²SCAN+U single point with band energies, 3 runs (24 atoms, 150 k-points, spin-polarised): from 35 s (bands at 30 k-points) to 69 s (bands at 148 k-points) on 16 vCPUs (AMD EPYC), summing to 2.5 min.", "Together these used 80 vCPU-minutes."]}}